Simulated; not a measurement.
{"formula": "Fe1.5In0.5O3", "space_group": "R-3c", "property": "random alloy", "of": {"alloy": "(Fe1-xInx)2O3", "x": 0.25}, "method": {"name": "r²SCAN+U (U = 2.5 eV on Fe) on a special quasirandom cell of 60 atoms, at 0 K and without the entropy of mixing; the gap is HSE06's without spin–orbit coupling, from that cell's highest filled level to its lowest empty one", "program": "The DFT code, and icet 4.0 for the arrangement", "known_error": "In our tests on 44 magnetic insulators of 3d metals, HSE06 missed the measured gap, mostly an edge of absorption, by 0.7 eV on average, and was usually too wide."}, "notes": ["The gap is that of one small arrangement, whose outermost levels may lie on a few atoms, so it can differ in a larger cell.", "r²SCAN+U can choose the wrong magnetic order for an end member, or give one to a crystal that really has none.", "The distances are means over each shared site's 6 nearest atoms.", "The formation energy is relative to Fe's fitted energy, tetragonal In and O₂'s fitted energy."], "structure": {"cell": {"a": 5.176, "c": 13.972}, "sites": [[{"Fe": 0.75, "In": 0.25}, "12c", 0, 0, 0.1438], ["O", "18e", 0.3031, 0, 0.25]], "relaxed_in": "r²SCAN+U", "starting_structure": "one between the relaxed Fe2O3 and In2O3, both begun in the structure of Fe2O3, which is a measured one from the Crystallography Open Database"}, "values": {"band_gap_eV": 3.45, "mixing_energy_meV_per_atom": 34.2, "interaction_parameter_eV_per_shared_site": 0.456, "formation_energy_eV_per_atom": -1.723, "net_spin_moment_μB_per_atom": 0.0, "mean_sizes_of_spin_moments_in_atomic_spheres_μB": {"Fe": 3.91, "O": 0.07}, "density_g_per_cm3": 5.81, "volume_Å3_per_atom": 10.81, "volume_above_vegards_law_percent": 0.4, "mean_nearest_neighbour_distances_Å": {"Fe–O": 2.05, "In–O": 2.16}}, "ground_state": {"method": "r²SCAN+U", "program": "dft", "energy_above_hull_meV_per_atom": 39}, "notes_on_the_results": {"notes": ["Among measured and predicted phases the hull is of Fe2O3 (R-3c) and In2O3 (Ia-3), and lies 5 meV per atom below the end members in this structure, from which the mixing energy is taken.", "The cell's spins were started in the antiferromagnetic order that was found for Fe2O3. No other start was tried, so a lower state may exist, and a real alloy's spins may be disordered. The mixing energy is taken from each end member's own lowest state, which for In2O3 has no moments.", "The search for the arrangement kept half of the In atoms on the sites of each direction of spin, as a random alloy has them on average.", "The structure is the supercell's average, in Fe2O3's symmetry, and the atoms lie up to 0.18 Å from its sites. A learned potential took the relaxation's first steps, and DFT finished it."]}, "run_times": {"this_property": ["r²SCAN+U single point, 18 runs: from 4 s (10 atoms, 108 k-points, spin-polarised, light settings) to 15 s (10 atoms, 432 k-points, spin-polarised) on 4 vCPUs, summing to 2.4 min.", "r²SCAN+U single point (60 atoms, 4×4×4 k-mesh, spin-polarised): 2.9 min on 16 vCPUs (Intel Xeon).", "r²SCAN+U relaxation (10 atoms, 108 k-points, spin-polarised, 5 steps): 8 s on 4 vCPUs (Intel Xeon 6975P-C).", "r²SCAN+U relaxation, 2 runs (spin-polarised): 4 s (10 atoms, 108 k-points, 6 steps) and 99 s (60 atoms, 3×3×3 k-mesh, 5 steps) on 16 vCPUs.", "r²SCAN+U single point with band energies, 3 runs (10 atoms, 432 k-points, spin-polarised): from 12 s (bands at 61 k-points) to 25 s (bands at 94 k-points) on 4 vCPUs, summing to 59 s.", "r²SCAN+U single point with band energies, 2 runs (60 atoms, 4×4×4 k-mesh, spin-polarised): 6.7 min (bands at 68 k-points) and 37 min (bands at 96 k-points) on 16 vCPUs (Intel Xeon).", "The learned potential PET-MAD, first guess at the structure, which DFT may not use (10 atoms): 13 s on 4 vCPUs (AMD EPYC).", "r²SCAN single point, 2 runs (10 atoms): 9 s (4×4×4 k-mesh, spin-polarised) and 10 s (7×7×7 k-mesh) on 4 vCPUs (Intel Xeon).", "r²SCAN relaxation (10 atoms, 4×4×4 k-mesh, 4 steps): 8 s on 4 vCPUs (Intel Xeon).", "r²SCAN single point with band energies, 3 runs (10 atoms, 7×7×7 k-mesh): from 11 s (bands at 19 k-points) to 15 s (bands at 61 k-points) on 4 vCPUs (Intel Xeon), summing to 38 s.", "The learned potential PET-OMat, relaxations of the shaken end members, with the choice of their supercell (60 atoms): 21 s on 4 vCPUs (AMD EPYC).", "icet and the learned potential PET-OMat, search for a special quasirandom structure, and its relaxation to start DFT from, 2 runs (60 atoms): 27 to 33 s each on 4 vCPUs (AMD EPYC).", "HSE06 single point with band energies (60 atoms, 8 k-points, bands at 4 k-points, spin-polarised): 7.6 min on 32 vCPUs (Intel Xeon).", "Together these used 17 vCPU-hours.", "Its runs, timed or not, include those on its pure end members."]}}